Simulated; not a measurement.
{"formula": "Ni0.75Fe0.25CO3", "space_group": "R-3c", "property": "random alloy", "of": {"alloy": "Ni1-xFexCO3", "x": 0.25}, "method": {"name": "r²SCAN+U (U = 2.4 eV on Ni and 2.5 eV on Fe) on a special quasirandom cell of 80 atoms, at 0 K and without the entropy of mixing; the gap is HSE06's without spin–orbit coupling, from that cell's highest filled level to its lowest empty one", "program": "The DFT code, and icet 4.0 for the arrangement", "known_error": "In our tests on 44 magnetic insulators of 3d metals, HSE06 missed the measured gap, mostly an edge of absorption, by 0.7 eV on average, and was usually too wide."}, "notes": ["The gap is that of one small arrangement, whose outermost levels may lie on a few atoms, so it can differ in a larger cell.", "In our tests two codes' mixing energies differed by up to 1.3 meV per atom, which here would be 0.03 eV in the interaction parameter.", "r²SCAN+U can choose the wrong magnetic order for an end member, or give one to a crystal that really has none.", "The cell holds only 4 Fe atoms, so it is a rough stand-in for a random alloy.", "The distances are means over each shared site's 6 nearest atoms."], "caution": "Some of these results are doubtful; see the notes after them.", "structure": {"cell": {"a": 4.629, "c": 14.872}, "sites": [[{"Ni": 0.75, "Fe": 0.25}, "6b", 0, 0, 0], ["C", "6a", 0, 0, 0.25], ["O", "18e", 0.2775, 0, 0.25]], "relaxed_in": "r²SCAN+U", "starting_structure": "one between the relaxed NiCO3 and FeCO3, both begun in the structure of NiCO3, which is a measured one from the Crystallography Open Database"}, "values": {"band_gap_eV": 3.37, "mixing_energy_meV_per_atom": 1.9, "interaction_parameter_eV_per_shared_site": 0.05, "formation_energy_eV_per_atom": -1.53, "net_spin_moment_μB_per_atom": 0.0, "mean_sizes_of_spin_moments_in_atomic_spheres_μB": {"Ni": 1.72, "Fe": 3.48}, "density_g_per_cm3": 4.26, "volume_Å3_per_atom": 9.2, "volume_above_vegards_law_percent": 0.0, "mean_nearest_neighbour_distances_Å": {"Ni–O": 2.08, "Fe–O": 2.13}}, "ground_state": {"method": "r²SCAN+U", "program": "dft", "energy_above_hull_meV_per_atom": 2}, "notes_on_the_results": {"notes": ["Those differ slightly, which adds to the error of any difference between the runs, and can by itself fail a check.", "The cell's spins were started in the antiferromagnetic order that was found for NiCO3, with its ions' orbitals filled as in the end members. No other start was tried, so a lower state may exist, and a real alloy's spins may be disordered. The mixing energy is taken from each end member's own lowest state, which for FeCO3 is antiferromagnetic.", "The structure is the supercell's average, in NiCO3's symmetry, and the atoms lie up to 0.07 Å from its sites. A learned potential took the relaxation's first steps, and DFT finished it.", "The formation energy is relative to Ni's fitted energy, Fe's fitted energy, graphite and O₂'s fitted energy."]}, "run_times": {"this_property": ["r²SCAN+U single point, 11 runs: from 6 s (10 atoms, 100 k-points, light settings) to 21 s (10 atoms, 448 k-points, spin-polarised) on 4 vCPUs (AMD EPYC), summing to 2.0 min.", "r²SCAN+U relaxation (10 atoms, 100 k-points, spin-polarised, 6 steps): 12 s on 4 vCPUs (AMD EPYC).", "r²SCAN+U single point with band energies, 2 runs (10 atoms, 448 k-points, spin-polarised): 8 s (bands at 67 k-points) and 11 s (bands at 140 k-points) on 16 vCPUs (AMD EPYC).", "The learned potential PET-OMat, first guess at the structure, which DFT may not use (10 atoms): 14 s on 4 vCPUs (Intel Xeon).", "r²SCAN+U single point, 2 runs (10 atoms, 108 k-points, spin-polarised): 9 to 79 s each on 4 vCPUs.", "r²SCAN+U search for the lowest filling of the orbitals, 3 runs (10 atoms, spin-polarised, light settings): from 10 s (3×3×3 k-mesh) to 1.8 min (30 k-points) on 4 vCPUs (AMD EPYC), summing to 3.2 min.", "r²SCAN+U single point, 18 runs: from 4 s (10 atoms, 96 k-points, light settings) to 65 s (20 atoms, 50 k-points, spin-polarised, light settings) on 4 vCPUs, summing to 6.4 min.", "r²SCAN+U single point, 3 runs (spin-polarised): from 6 s (20 atoms, 48 k-points, light settings) to 5.1 min (80 atoms, 60 k-points) on 16 vCPUs, summing to 5.4 min.", "r²SCAN+U relaxation (10 atoms, 108 k-points, spin-polarised, 8 steps): 72 s on 4 vCPUs (Intel Xeon).", "r²SCAN+U relaxation, 5 runs (spin-polarised): from 9 s (10 atoms, 96 k-points, 6 steps) to 2.0 min (80 atoms, 18 k-points, 4 steps) on 16 vCPUs, summing to 3.8 min.", "r²SCAN+U single point with band energies, 5 runs (spin-polarised): from 10 s (10 atoms, 384 k-points, bands at 78 k-points) to 34 min (80 atoms, 60 k-points, bands at 66 k-points) on 16 vCPUs, summing to 44 min.", "The learned potential PET-OMat, relaxations of the shaken end members, with the choice of their supercell (80 atoms): 24 s on 4 vCPUs (AMD EPYC).", "icet and the learned potential PET-OMat, search for a special quasirandom structure, and its relaxation to start DFT from (80 atoms): 24 s on 4 vCPUs (AMD EPYC).", "HSE06 single point with band energies (80 atoms, 8 k-points, bands at 3 k-points, spin-polarised): 11 min on 32 vCPUs (Intel Xeon).", "Together these used 22 vCPU-hours.", "Its runs, timed or not, include those on its pure end members."]}}